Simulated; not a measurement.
{"formula": "LaRhZn2", "space_group": "Cmcm", "property": "Bader charges", "method": {"name": "r²SCAN, with Bader's analysis of the density", "program": "our DFT code", "known_error": "In our tests on over 100 crystals, our DFT code's and VASP's mean charges of an element differed by 0.01 e in the median, and by about 0.3 e at most, in perchlorates, where our DFT code's match a calculation with all the electrons."}, "notes": ["A Bader charge is not an oxidation state: in a salt it's usually smaller, and in an alloy it also counts how the atoms share the space.", "Our own script averages the atoms' charges, and gives any maximum of the density on a bond between two like atoms of a non-metal or metalloid to those atoms.", "Electrons between the atoms, as in an electride, count as an atom's unless the density has a maximum there."], "caution": "The crystal's structure or ground state is in some doubt; see the notes after the results.", "values": {"mean_charges_e": {"La": 1.39, "Rh": -1.1, "Zn": -0.14}, "mean_basin_volumes_Å3": {"La": 22.1, "Rh": 21.3, "Zn": 17.5}}, "structure": {"cell": {"a": 4.146, "b": 9.935, "c": 7.618}, "sites": [["La", "4c", 0, 0.0597, 0.25], ["Rh", "4c", 0, 0.7953, 0.25], ["Zn", "8f", 0, 0.3411, 0.0498]], "relaxed_in": "r²SCAN", "starting_structure": "a calculated one from the Alexandria database"}, "ground_state": {"method": "r²SCAN", "program": "our DFT code", "energy_above_hull_meV_per_atom": 29, "magnetic_order": "none"}, "notes_on_the_results": {"notes": ["The remaining notes are on the crystal's structure and ground state.", "The crystal lies 29 meV per atom above another structure of this formula, one from our own calculations in space group Pnma."]}, "run_times": {"this_property": ["Our DFT code, r²SCAN single point with Bader charges (8 atoms, 600 k-points): 34 s on 4 vCPUs (AMD EPYC)."]}}